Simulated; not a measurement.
{"series": "Ions by the loss of tBu from Mg(tBu)X, in the gas", "what_changes": "the ligand X", "about": "These values are gathered from the members' own records, and the series may have further members that aren't given here. A pair of members is compared in the methods that have both. The methods disagree on it if two put it in opposite orders, each by more than any stated margin, and it's otherwise too close to tell if one is within that margin. Signs are counted likewise. A percentage is null where the mean size is within the margin. Agreement between methods doesn't show that they're right.", "quantities": [{"quantity": "the threshold at 0 K of dissociative attachment, with the electron on what is lost, in eV", "methods_and_checks": ["A threshold is the least energy that an electron has to bring for the parts at rest, with no barrier or resonance calculated, and a negative one means that the step gives out energy. Single points in PySCF, in a triple-zeta basis with diffuse functions (quadruple zeta for CCSD(T)), on ωB97X-D3(BJ) structures, with a shared spin–orbit shift and, unless the value is vertical, zero-point energy. A member may never have been made. Each ion has the lowest form that any start reached. Other isomers weren't searched for, and may lie lower. Thresholds of attachment aren't checked against measurements."], "members": [{"member": "e⁻ + MgCp(tBu) → MgCp + tBu⁻ (X = Cp)", "ωB97M-V": 2.33, "PBE0-D3(BJ)": 2.13, "r²SCAN-D4": 1.98, "B2GP-PLYP-D3(BJ)": 2.22}, {"member": "e⁻ + MgH(tBu) → MgH + tBu⁻ (X = H)", "ωB97M-V": 2.23, "PBE0-D3(BJ)": 2.06, "r²SCAN-D4": 1.91, "B2GP-PLYP-D3(BJ)": 2.15, "CCSD(T)": 2.15}, {"member": "e⁻ + Mg(tBu)2 → Mg(tBu) + tBu⁻ (X = tBu, tert-butyl)", "ωB97M-V": 2.1, "PBE0-D3(BJ)": 1.94, "r²SCAN-D4": 1.8, "B2GP-PLYP-D3(BJ)": 2.04}, {"member": "e⁻ + Mg(tBu)Cl → MgCl + tBu⁻ (X = Cl)", "ωB97M-V": 2.24, "PBE0-D3(BJ)": 2.08, "r²SCAN-D4": 1.91, "B2GP-PLYP-D3(BJ)": 2.14, "CCSD(T)": 2.16}], "agreement": {"margin": 0.05, "all methods": {"on_each_member's_sign": {"agree": 4, "disagree": 0}, "on_each_pair's_order": {"agree": 4, "disagree": 0, "too_close_to_tell": 2}}, "PBE0-D3(BJ) against ωB97M-V": {"on_each_member's_sign": {"agree": 4, "disagree": 0}, "on_each_pair's_order": {"agree": 4, "disagree": 0, "too_close_to_tell": 2}, "mean_difference": -0.173, "mean_absolute_difference_as_percent_of_the_mean_size": 7.8, "mean_absolute_difference_in_changes_between_members_as_percent_of_their_mean_size": 18.6}, "r²SCAN-D4 against ωB97M-V": {"on_each_member's_sign": {"agree": 4, "disagree": 0}, "on_each_pair's_order": {"agree": 5, "disagree": 0, "too_close_to_tell": 1}, "mean_difference": -0.325, "mean_absolute_difference_as_percent_of_the_mean_size": 14.6, "mean_absolute_difference_in_changes_between_members_as_percent_of_their_mean_size": 22.9}, "B2GP-PLYP-D3(BJ) against ωB97M-V": {"on_each_member's_sign": {"agree": 4, "disagree": 0}, "on_each_pair's_order": {"agree": 5, "disagree": 0, "too_close_to_tell": 1}, "mean_difference": -0.0875, "mean_absolute_difference_as_percent_of_the_mean_size": 3.9, "mean_absolute_difference_in_changes_between_members_as_percent_of_their_mean_size": 24.3}, "CCSD(T) against ωB97M-V": {"on_each_member's_sign": {"agree": 2, "disagree": 0}, "on_each_pair's_order": {"agree": 0, "disagree": 0, "too_close_to_tell": 1}, "mean_difference": -0.08, "mean_absolute_difference_as_percent_of_the_mean_size": 3.6, "mean_absolute_difference_in_changes_between_members_as_percent_of_their_mean_size": null}}}, {"quantity": "the threshold at 0 K of dissociative ionisation, in eV", "methods_and_checks": ["A threshold is the least energy that an electron has to bring for the parts at rest, with no barrier or resonance calculated, and a negative one means that the step gives out energy. Single points in PySCF, in a triple-zeta basis with diffuse functions (quadruple zeta for CCSD(T)), on ωB97X-D3(BJ) structures, with a shared spin–orbit shift and, unless the value is vertical, zero-point energy. A member may never have been made. Each ion has the lowest form that any start reached. Other isomers weren't searched for, and may lie lower. The check that follows covers only the members that are marked as within it. On 16 measured thresholds of dissociative ionisation (of halomethanes, three hydrides and three carbonyls), ωB97M-V is off by a mean of 0.25 eV (2.1%), which passes the limit of 3% that was set beforehand, as do its trends."], "members": [{"member": "e⁻ + MgCp(tBu) → MgCp⁺ + tBu + 2 e⁻ (X = Cp)", "ωB97M-V": 8.63, "PBE0-D3(BJ)": 8.51, "r²SCAN-D4": 8.37, "B2GP-PLYP-D3(BJ)": 8.66}, {"member": "e⁻ + MgH(tBu) → MgH⁺ + tBu + 2 e⁻ (X = H)", "ωB97M-V": 8.94, "PBE0-D3(BJ)": 8.89, "r²SCAN-D4": 8.77, "B2GP-PLYP-D3(BJ)": 8.98, "CCSD(T)": 9.05}, {"member": "e⁻ + Mg(tBu)2 → Mg(tBu)⁺ + tBu + 2 e⁻ (X = tBu, tert-butyl)", "ωB97M-V": 8.16, "PBE0-D3(BJ)": 7.97, "r²SCAN-D4": 7.86, "B2GP-PLYP-D3(BJ)": 8.06}, {"member": "e⁻ + Mg(tBu)Cl → MgCl⁺ + tBu + 2 e⁻ (X = Cl)", "ωB97M-V": 9.73, "PBE0-D3(BJ)": 9.66, "r²SCAN-D4": 9.47, "B2GP-PLYP-D3(BJ)": 9.76, "CCSD(T)": 9.84}], "agreement": {"margin": 0.05, "all methods": {"on_each_member's_sign": {"agree": 4, "disagree": 0}, "on_each_pair's_order": {"agree": 6, "disagree": 0}}, "PBE0-D3(BJ) against ωB97M-V": {"on_each_member's_sign": {"agree": 4, "disagree": 0}, "on_each_pair's_order": {"agree": 6, "disagree": 0}, "mean_difference": -0.108, "mean_absolute_difference_as_percent_of_the_mean_size": 1.2, "mean_absolute_difference_in_changes_between_members_as_percent_of_their_mean_size": 9.4}, "r²SCAN-D4 against ωB97M-V": {"on_each_member's_sign": {"agree": 4, "disagree": 0}, "on_each_pair's_order": {"agree": 6, "disagree": 0}, "mean_difference": -0.248, "mean_absolute_difference_as_percent_of_the_mean_size": 2.8, "mean_absolute_difference_in_changes_between_members_as_percent_of_their_mean_size": 7.8}, "B2GP-PLYP-D3(BJ) against ωB97M-V": {"on_each_member's_sign": {"agree": 4, "disagree": 0}, "on_each_pair's_order": {"agree": 6, "disagree": 0}, "mean_difference": 0.0, "mean_absolute_difference_as_percent_of_the_mean_size": 0.6, "mean_absolute_difference_in_changes_between_members_as_percent_of_their_mean_size": 8.4}, "CCSD(T) against ωB97M-V": {"on_each_member's_sign": {"agree": 2, "disagree": 0}, "on_each_pair's_order": {"agree": 1, "disagree": 0}, "mean_difference": 0.11, "mean_absolute_difference_as_percent_of_the_mean_size": 1.2, "mean_absolute_difference_in_changes_between_members_as_percent_of_their_mean_size": 0.0}}}, {"quantity": "the threshold at 0 K of dissociative attachment, with the electron on what remains, in eV", "methods_and_checks": ["A threshold is the least energy that an electron has to bring for the parts at rest, with no barrier or resonance calculated, and a negative one means that the step gives out energy. Single points in PySCF, in a triple-zeta basis with diffuse functions (quadruple zeta for CCSD(T)), on ωB97X-D3(BJ) structures, with a shared spin–orbit shift and, unless the value is vertical, zero-point energy. A member may never have been made. Each ion has the lowest form that any start reached. Other isomers weren't searched for, and may lie lower. Thresholds of attachment aren't checked against measurements."], "members": [{"member": "e⁻ + MgCp(tBu) → MgCp⁻ + tBu (X = Cp)", "ωB97M-V": 1.14, "PBE0-D3(BJ)": 0.99, "r²SCAN-D4": 1.01, "B2GP-PLYP-D3(BJ)": 1.15}, {"member": "e⁻ + MgH(tBu) → MgH⁻ + tBu (X = H)", "ωB97M-V": 1.25, "PBE0-D3(BJ)": 1.03, "r²SCAN-D4": 0.96, "B2GP-PLYP-D3(BJ)": 1.31, "CCSD(T)": 1.27}, {"member": "e⁻ + Mg(tBu)2 → Mg(tBu)⁻ + tBu (X = tBu, tert-butyl)", "ωB97M-V": 0.97, "PBE0-D3(BJ)": 0.77, "r²SCAN-D4": 0.68, "B2GP-PLYP-D3(BJ)": 0.99}, {"member": "e⁻ + Mg(tBu)Cl → MgCl⁻ + tBu (X = Cl)", "ωB97M-V": 0.48, "PBE0-D3(BJ)": 0.32, "r²SCAN-D4": 0.29, "B2GP-PLYP-D3(BJ)": 0.52, "CCSD(T)": 0.56}], "agreement": {"margin": 0.05, "all methods": {"on_each_member's_sign": {"agree": 4, "disagree": 0}, "on_each_pair's_order": {"agree": 5, "disagree": 0, "too_close_to_tell": 1}}, "PBE0-D3(BJ) against ωB97M-V": {"on_each_member's_sign": {"agree": 4, "disagree": 0}, "on_each_pair's_order": {"agree": 5, "disagree": 0, "too_close_to_tell": 1}, "mean_difference": -0.182, "mean_absolute_difference_as_percent_of_the_mean_size": 19.0, "mean_absolute_difference_in_changes_between_members_as_percent_of_their_mean_size": 10.1}, "r²SCAN-D4 against ωB97M-V": {"on_each_member's_sign": {"agree": 4, "disagree": 0}, "on_each_pair's_order": {"agree": 5, "disagree": 0, "too_close_to_tell": 1}, "mean_difference": -0.225, "mean_absolute_difference_as_percent_of_the_mean_size": 23.4, "mean_absolute_difference_in_changes_between_members_as_percent_of_their_mean_size": 23.4}, "B2GP-PLYP-D3(BJ) against ωB97M-V": {"on_each_member's_sign": {"agree": 4, "disagree": 0}, "on_each_pair's_order": {"agree": 6, "disagree": 0}, "mean_difference": 0.0325, "mean_absolute_difference_as_percent_of_the_mean_size": 3.4, "mean_absolute_difference_in_changes_between_members_as_percent_of_their_mean_size": 6.9}, "CCSD(T) against ωB97M-V": {"on_each_member's_sign": {"agree": 2, "disagree": 0}, "on_each_pair's_order": {"agree": 1, "disagree": 0}, "mean_difference": 0.05, "mean_absolute_difference_as_percent_of_the_mean_size": 5.8, "mean_absolute_difference_in_changes_between_members_as_percent_of_their_mean_size": 7.8}}}]}